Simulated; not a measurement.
{"formula": "LaCoO3", "space_group": "R-3c", "property": "effective masses", "method": {"name": "r²SCAN+U without spin–orbit coupling or phonons, as the bare bands' conductivity masses, averaged over each edge's carriers at 300 K", "program": "The DFT code and BoltzTraP2 26.3.1", "known_error": "We have no test on the edges of a gap that may lie between d levels, whose masses depend strongly on the functional and the U."}, "notes": ["A carrier's mass is the harmonic mean over directions.", "The distance to the next band is the least at one k-point, among the states within 0.1 eV of the edge.", "A density-of-states mass is that of one band with both spins which would hold as many carriers.", "These masses can depend strongly on the U, and with the same U two codes differed by a quarter in one of our tests. Real carriers in such a crystal may hop as small polarons, which are left out.", "Coordinates of k are in the reciprocal axes of the conventional cell.", "The remaining notes are on the crystal's structure and ground state.", "In a compound of low-spin Fe, Co or Ni without moments, the gap in r²SCAN+U can be too wide as well as too narrow."], "caution": "The crystal's structure or ground state is in some doubt; see the notes after the results.", "values": {"electron_mass_mₑ": 0.8, "electron_masses_by_direction_mₑ": {"in the ab plane": 0.78, "along c": 0.83}, "electron_density_of_states_mass_mₑ": 2.1, "effective_density_of_conduction_states_at_300_K_per_cm3": 7.7e+19, "conduction_bottom_at": "zone-boundary point k = (0, 0.5, 1)", "distance_to_the_next_conduction_band_eV": 0.14, "distance_to_the_conduction_bottom_of_the_other_spin_eV": 0.18, "hole_mass_mₑ": 2.1, "hole_masses_by_direction_mₑ": {"in the ab plane": 2.6, "along c": 1.5}, "hole_density_of_states_mass_mₑ": 2.3, "effective_density_of_valence_states_at_300_K_per_cm3": 8.6e+19, "valence_top_at": "Γ", "distance_to_the_next_valence_band_eV": 0.06, "distance_to_the_valence_top_of_the_other_spin_eV": 0.01}, "structure": {"cell": {"a": 5.436, "c": 13.083}, "sites": [["La", "6a", 0, 0, 0.25], ["Co", "6b", 0, 0, 0], ["O", "18e", 0.4491, 0, 0.25]], "relaxed_in": "r²SCAN+U (U = 2.3 eV on Co)", "starting_structure": "a calculated one from the Materials Project"}, "ground_state": {"method": "r²SCAN+U", "program": "dft", "energy_above_hull_meV_per_atom": 0, "magnetic_order": "none"}, "notes_on_the_results": {"notes": ["The remaining notes are on the crystal's structure and ground state.", "It has no moments but a trace, of 0.08 μB. Its two spins still fill differently shaped orbitals. That is a mixture of low and high spin, which this method can give near a spin crossover, and which may not be real."]}, "run_times": {"this_property": ["r²SCAN+U single point with band energies, 5 runs (10 atoms, 7×7×7 k-mesh, spin-polarised): from 11 s (bands at 65 k-points) to 36 s (bands at 320 k-points) on 16 vCPUs, summing to 1.8 min.", "r²SCAN+U single point with band energies (10 atoms, 7×7×7 k-mesh, bands at 35 k-points, spin-polarised): 51 s on 4 vCPUs (Intel Xeon).", "BoltzTraP2, band interpolation and Boltzmann transport (10 atoms, 12 bands, 613 irreducible k-points): 40 s on 4 vCPUs (AMD EPYC).", "Together these used 35 vCPU-minutes."]}}